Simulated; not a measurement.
{"formula": "La2S3", "space_group": "Pnma", "property": "the elastic constants, and the bulk, shear and Young's moduli, in HSE06+D3", "method": {"name": "small strains in HSE06, starting from the crystal as relaxed in HSE06+D3", "program": "dft", "run_in": "HSE06+D3", "as_run": ["The DFT code strained the relaxed crystal in HSE06+D3. Its stresses are corrected for a coarse k-mesh by runs of r²SCAN+rVV10."], "in_general": "The crystal is relaxed in HSE06, with D3 dispersion if its ground state is in HSE06+D3 or has layers, chains or molecules, and strained slightly along each independent direction, in its magnetic order. Each cell's atoms are relaxed on a coarse k-mesh, and r²SCAN's change of stress on a fine one corrects for that, except in magnetic, correlated or nearly gapless insulators. The moduli are Hill's means at 0 K. The DFT code relaxes the crystal and each strained cell's atoms, and gives the stresses. Our own scripts combine them and fit the constants."}, "notes": ["The DFT code strained the relaxed crystal in HSE06+D3. Its stresses are corrected for a coarse k-mesh by runs of r²SCAN+rVV10."], "structure": {"cell": {"a": 7.463, "b": 4.099, "c": 15.607}, "sites": [["La", "4c", 0.1436, 0.25, 0.2041], ["La", "4c", 0.2651, 0.25, 0.9556], ["S", "4c", 0.0079, 0.25, 0.3895], ["S", "4c", 0.1456, 0.25, 0.78], ["S", "4c", 0.3717, 0.25, 0.5668]], "relaxed_in": "HSE06+D3", "starting_structure": "a measured one from the Crystallography Open Database"}, "values": {"bulk_modulus_in_HSE06+D3_in_GPa": 82, "shear_modulus_in_HSE06+D3_in_GPa": 42, "Young's_modulus_in_HSE06+D3_in_GPa": 108}, "notes_on_the_results": {"notes": ["Elastic constants in GPa (atoms relaxed under strains of about 1%, x along a and y in the plane of a and b): C₁₁ = 118, C₁₂ = 62.3, C₁₃ = 54.8, C₂₂ = 153, C₂₃ = 55.6, C₃₃ = 129, C₄₄ = 42.4, C₅₅ = 44.3, C₆₆ = 49.6.", "A polycrystal, by Hill's mean: bulk modulus 82.2 GPa, shear modulus 41.9 GPa, Young's modulus 108 GPa, Poisson's ratio 0.28.", "Held at HSE06+D3's lattice and not its own, and with its atoms relaxed, r²SCAN+rVV10 gives a bulk modulus of 92.1 GPa and a shear modulus of 42.4 GPa."]}, "run_times": {"this_calculation": ["r²SCAN+rVV10 relaxation in a fixed cell for the elastic constants, 7 runs (20 atoms, 40 k-points): from 14 s (4 steps) to 24 s (5 steps) on 16 vCPUs (AMD EPYC), summing to 2.0 min.", "HSE06+D3 relaxation in a fixed cell for the elastic constants, 6 runs (20 atoms, 18 k-points, 3 steps): 23 to 36 s each on 16 vCPUs, summing to 3.0 min.", "r²SCAN+rVV10 single point for the elastic constants, 6 runs (20 atoms, 18 k-points): 30 to 34 s each on 4 vCPUs (AMD EPYC), summing to 3.2 min.", "r²SCAN+rVV10 single point for the elastic constants, 6 runs (20 atoms, 40 k-points): 7 to 9 s each on 16 vCPUs, summing to 47 s.", "Together these used 1.8 vCPU-hours."]}}